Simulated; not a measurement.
{"formula": "Pd", "space_group": "Fm-3m", "property": "dilute substitutional solute", "of": {"solute": "V"}, "method": {"name": "r²SCAN supercell, relaxed in a fixed cell and corrected for its strain", "program": "dft", "known_error": "In pure non-magnetic metals, plain r²SCAN missed 22 measured heats of solution by 0.13 eV on average and up to 0.5, 32 changes of volume by 0.6 Å³ and up to 3.8, with transition metals' the worst, and 18 bindings with a vacancy by 0.07 eV and up to 0.2, and all three heats at saturation were 0.3 to 0.7 eV too high; no magnet was checked in this functional."}, "notes": ["One atom of V took the place of one of Pd in a ferromagnetic supercell of 48 atoms that repeats every 9.6 Å, and the atoms were relaxed in the fixed cell.", "No site between the atoms was calculated. Each relaxation kept its starting symmetry, so a lower form with less would have been missed. Zero-point motion and the entropy of vibrations are left out."], "caution": "Some of these results are doubtful; see the notes after them.", "values": {"replaces": "Pd", "heat_of_solution_from_its_element_eV": -1.56, "heat_of_solution_at_saturation_eV": 0.03, "change_of_volume_Å3_per_solute_atom": -2.7, "solute_moment_μB": -1.5}, "structure": {"cell": {"a": 3.912}, "sites": [["Pd", "4a", 0, 0, 0]], "relaxed_in": "r²SCAN", "starting_structure": "a measured one from the Crystallography Open Database"}, "ground_state": {"method": "r²SCAN", "program": "dft", "energy_above_hull_meV_per_atom": 0, "magnetic_order": "ferromagnetic"}, "notes_on_the_results": {"notes": ["Its heat of solution is −1.56 eV, counted from bcc V (space group Im-3m), so dissolving it gives off heat. At saturation the heat is 0.03 eV, with a chemical potential, counted from the element at 0 K, of −1.59 eV for V, in equilibrium with solid VPd₁₇ from our own calculations. With little or no cost even then, it may dissolve far beyond the dilute limit, or form a compound that isn't listed.", "Relaxing moves the nearest atoms: 12 Pd by 0.05 Å inwards on average. By the cell's stress and the host's bulk modulus, each atom of V would shrink the crystal by 2.7 Å³, or 18% of a mean atom's volume. The V has a moment of 1.46 μB, against the host's. It changes the crystal's net moment by −5.08 μB.", "The real host may have no moments, and any that they induce on the solute would then be false too.", "The remaining notes are on the crystal's structure and ground state.", "Learned potentials relaxed some other structures of this formula and put them higher, and DFT didn't calculate them, so one may still be lower.", "DFT often gives a metal weak moments that the real one lacks, so this one's may not be real."]}, "run_times": {"this_property": ["Choice of a supercell: 4 s on 16 vCPUs (AMD EPYC).", "r²SCAN single point, 3 runs (1 atom, 10,368 k-points, spin-polarised): 42 to 52 s each on 4 vCPUs (AMD EPYC), summing to 2.3 min.", "r²SCAN single point, 3 runs (48 atoms, spin-polarised): from 77 s (3×3×3 k-mesh) to 7.1 min (6×6×6 k-mesh) on 16 vCPUs (AMD EPYC), summing to 9.8 min.", "r²SCAN relaxation in a fixed cell, 2 runs (48 atoms, 3×3×3 k-mesh, spin-polarised): 67 s (3 steps) and 1.8 min (4 steps) on 16 vCPUs (AMD EPYC).", "Together these used 3.5 vCPU-hours.", "Its runs, timed or not, include those on the perfect crystal, but not any shared ones behind its elements' energies and its competing phases."]}}